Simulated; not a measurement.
{"formula": "PtIn6Ga2O8", "space_group": "Fm-3m", "property": "electronic permittivity and Born charges", "method": {"name": "HSE06 perturbation theory, with the ions held, on the structure from r²SCAN", "program": "dft", "known_error": "In our tests of HSE06 on 19 crystals without moments, the electronic permittivity was typically 2% from the measured one, and at worst 35% too low."}, "notes": ["The indices and the reflectance, at normal incidence, hold well below the gap and above the vibrations, and the polarisability is by Clausius and Mossotti's relation.", "Tensors have x along a and y in the plane of a and b, and a Born tensor is that of the atom at its site's listed position, with a row for each direction of the field.", "The structure's stability wasn't tested in HSE06.", "The values leave out spin–orbit coupling.", "The remaining notes are on the crystal's structure and ground state.", "The gap of an oxide of Zn, Cd, In or tetravalent Sn in r²SCAN is often half the real one.", "With spin–orbit coupling a gap in r²SCAN is usually too narrow, so it needn't be nearer the real one than the gap without."], "caution": "Some of these results are doubtful; see the notes after them.", "values": {"electronic_permittivity": 5.99, "refractive_index": 2.45, "principal_refractive_indices": [2.448, 2.448, 2.448], "birefringence": 0.0, "reflectance_below_the_gap": 0.176, "electronic_polarisability_Å3_per_formula_unit": 37.6, "electronic_permittivity_tensor": [[5.99, 0, 0], [0, 5.99, 0], [0, 0, 5.99]], "born_charges_e": [{"site": "Pt", "mean": -2.58}, {"site": "In", "mean": 3.07, "tensor": [[3.42, 0, 0], [0, 2.89, 0], [0, 0, 2.89]]}, {"site": "Ga", "mean": 2.93}, {"site": "O", "mean": -2.71, "tensor": [[-2.71, 0.2, 0.2], [0.2, -2.71, 0.2], [0.2, 0.2, -2.71]]}]}, "structure": {"cell": {"a": 10.03}, "sites": [["Pt", "4a", 0, 0, 0], ["In", "24e", 0.2537, 0, 0], ["Ga", "8c", 0.25, 0.25, 0.25], ["O", "32f", 0.3587, 0.3587, 0.3587]], "relaxed_in": "r²SCAN", "starting_structure": "a calculated one from the Materials Project"}, "ground_state": {"method": "r²SCAN", "program": "dft", "energy_above_hull_meV_per_atom": 0, "magnetic_order": "none"}, "notes_on_the_results": {"notes": ["Where the gap without exact exchange is narrow or closed, as it is here, HSE06's electronic permittivity can be far off."]}, "run_times": {"this_property": ["HSE06 single point (17 atoms, 3×3×3 k-mesh): 13 s on 16 vCPUs (AMD EPYC).", "HSE06 DFPT permittivity and Born charges with their ground state (17 atoms, 3×3×3 k-mesh, 6×6×6 k-mesh for the field's response in a reduced basis, 2×2×2 k-mesh for the exact exchange in that response): 8.2 min on 16 vCPUs (AMD EPYC).", "Together these used 2.3 vCPU-hours."]}}